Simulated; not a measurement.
{"formula": "Sr2Ca3P4", "space_group": "P2_1/c", "property": "refractive index and optical absorption", "method": {"name": "r²SCAN by independent particles, moved to HSE06's gap, without excitons, local fields, phonons or spin–orbit coupling", "program": "dft", "known_error": "In our tests on 54 crystals with direct gaps over 1.2 eV, it missed the refractive index measured below the gap by 3% on average, while Abbe numbers were about a quarter too high, and absorption near the edge was often only half the measured."}, "notes": ["The onsets share the error of HSE06's gap. In our tests on 150 semiconductors to which it gave 1 to 4 eV, HSE06 missed the measured gap by 0.3 eV on average, and was up to about 1 eV too narrow in ionic ones.", "Coordinates of k are in the reciprocal axes of the conventional cell.", "The remaining notes are on the crystal's structure and ground state.", "The gap in r²SCAN is typically 20 to 30% too narrow, by our tests."], "caution": "Some of these results are doubtful; see the notes after them.", "structure": {"cell": {"a": 8.281, "b": 7.725, "c": 7.675, "beta": 113.98}, "sites": [["Sr", "4e", 0.3084, 0.1805, 0.4505], ["Ca", "2a", 0, 0, 0], ["Ca", "4e", 0.2844, 0.6518, 0.2859], ["P", "4e", 0.0054, 0.106, 0.6074], ["P", "4e", 0.3939, 0.5364, 0.6762]], "relaxed_in": "r²SCAN", "starting_structure": "a guess, made by putting other elements into another crystal's structure, and relaxing or resizing it with learned potentials"}, "values": {"refractive_index_at_long_wavelengths": 2.76, "electronic_permittivity": 7.6, "refractive_index_at_589_nm": 3.14, "refractive_index_at_589_nm_by_polarisation": {"at 35° from a": 3.08, "at 11° from c": 3.16, "along b": 3.17}, "birefringence_at_long_wavelengths": 0.064, "birefringence_at_589_nm": 0.093, "abbe_number": null, "onset_of_direct_absorption_at_1_per_μm_eV": 1.77, "onset_above_band_gap_eV": 0.25, "onset_of_direct_absorption_at_10_per_μm_eV": 2.7, "direct_absorption_at_589_nm_per_μm": 3.5, "efficiency_of_an_ideal_solar_cell_0.5_μm_thick_by_direct_absorption_percent": 23.4}, "ground_state": {"method": "r²SCAN", "program": "dft", "energy_above_hull_meV_per_atom": 0, "magnetic_order": "none"}, "notes_on_the_results": {"notes": ["Every transition is moved up by 0.42 eV, which makes the least direct gap 1.64 eV, as in HSE06. The band gap in HSE06 is 1.52 eV, and without phonons nothing is absorbed between the two.", "The transition across r²SCAN's least direct gap, at a point near k = (0.01, 0.07, −0.41), is weak: its Kane energy 2|p|²/m is 0.01 eV, as a mean over polarisations. The first transition at that point whose mean Kane energy is 1 eV or more lies 1.11 eV higher.", "Some polarisation reaches 1 per μm at 1.76 eV, and at 1.85 eV all of them do, a spread of 0.09 eV. The first polarisation lies nearly perpendicular to the ab plane and the last nearly perpendicular to the bc plane, 82° apart.", "Up to 9 eV, the mean ε₂, smoothed, has peaks of 9.4 at 3.7 eV and 13 at 4.4 eV.", "Light of 589 nm lies above the direct gap, so the index there is the real part of a complex one, which we haven't tested and which can change fast with the wavelength. The mean index rises by 0.3379 from 656 to 486 nm, for an Abbe number of 6.3, which doesn't count, since the crystal absorbs at or near those wavelengths.", "Sunlight (AM1.5G) offers 28.2 mA/cm² above the band gap of 1.52 eV, of which a film 500 nm thick on a mirror, with no reflection at its front, absorbs 20.8 by direct transitions. With only the radiative loss of a perfect absorber with that gap, a film's efficiency would be 23.4%."]}, "run_times": {"this_property": ["HSE06 single point with band energies (18 atoms, 36 k-points, bands at 10 k-points): 29 s on 32 vCPUs (AMD EPYC).", "r²SCAN single point with independent-particle optics, 2 runs (18 atoms, 40 k-points): 33 s (1 k-point for the optics, 77 empty bands) and 8.9 min (132 empty bands) on 4 vCPUs (AMD EPYC).", "Together these used 53 vCPU-minutes."]}}